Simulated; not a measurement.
{"formula": "RhPtAs", "space_group": "F-43m", "property": "relaxed structure and formation energy", "method": {"name": "r²SCAN", "program": "our DFT code", "known_error": "On compounds other than oxides and halides in our tests, it missed measured formation enthalpies by 0.06 eV per atom and volumes by 1.6% on average. Its competing phases and elements may have used any of our builds. Put on one zero, their energies agreed within 0.13 meV per atom in nine of ten, but about one magnetic run in fifty ended in another state."}, "notes": ["A learned potential took the relaxation's first steps, and DFT finished it. No distortion of lower symmetry was looked for, except any that an order of spins or orbitals brings, so the crystal may be unstable against one.", "The values with spin–orbit coupling rest on a further run, with no atom moved. All the others leave it out. In our tests on six compounds, our DFT code and VASP differed by 0.01 eV per atom on average in the coupling's effect on the formation energy.", "The hull is built from a list of measured and predicted phases of these elements, in the same method. Most of those were relaxed by a learned potential and then loosely by DFT, which in a few left the potential's cell as it was.", "In our tests the cohesive energies of 22 transition metals missed by 0.4 eV per atom on average, and a compound carries its elements' errors in proportion.", "The states at the Fermi level are averaged over about 0.1 eV.", "The formation energy is relative to fcc Rh, fcc Pt and black As (not its usual form)."], "values": {"formation_energy_eV_per_atom": -0.332, "energy_above_hull_meV_per_atom": 85, "cohesive_energy_eV_per_atom": 5.0, "band_gap_eV": 0.0, "states_at_fermi_level_per_eV_per_atom": 0.76, "unenhanced_sommerfeld_coefficient_mJ_per_K2_per_mol_of_atoms": 1.79, "density_g_per_cm3": 12.8, "volume_Å3_per_atom": 16.12, "magnetic_order": "none", "formation_energy_with_spin_orbit_eV_per_atom": -0.311, "band_gap_with_spin_orbit_eV": 0.0, "states_at_fermi_level_with_spin_orbit_per_eV_per_atom": 0.62, "dimensions_of_bonding": 3, "is_polar": false, "nearest_neighbours_Å": {"Pt–As": 2.5, "Rh–As": 2.5}, "neighbours": {"Rh": "4 As at 2.50 Å and 6 Pt at 2.89 Å [RhAs₄ tetrahedron]", "Pt": "4 As at 2.50 Å and 6 Rh at 2.89 Å [PtAs₄ tetrahedron]", "As": "4 Rh at 2.50 Å and 4 Pt at 2.50 Å [AsRh₄Pt₄ cube]"}, "lowest_mixture_of_other_formulas": [{"formula": "Rh2As", "space_group": "Fm-3m", "share_of_atoms": 0.5, "formation_energy_eV_per_atom": -0.525, "structure_is_from": "the Materials Project"}, {"formula": "Pt5As2", "space_group": "C2/c", "share_of_atoms": 0.438, "formation_energy_eV_per_atom": -0.269, "structure_is_by_analogy": true}, {"formula": "PtAs2", "space_group": "Pa-3", "share_of_atoms": 0.062, "formation_energy_eV_per_atom": -0.592, "structure_is_from": "the Materials Project"}], "energy_above_that_mixture_meV_per_atom": 85}, "structure": {"cell": {"a": 5.783}, "sites": [["Rh", "4a", 0, 0, 0], ["Pt", "4b", 0.5, 0.5, 0.5], ["As", "4c", 0.25, 0.25, 0.25]], "relaxed_in": "r²SCAN", "before_relaxation": {"source": "a calculated one from the Open Quantum Materials Database", "space_group": "F-43m", "cell": {"a": 5.826}, "sites": [["Rh", "4a", 0, 0, 0], ["Pt", "4b", 0.5, 0.5, 0.5], ["As", "4c", 0.25, 0.25, 0.25]]}}, "notes_on_the_results": {"notes": ["Through its 4 As, Rh shares edges with 6 Pt, and corners with 12 Rh (Rh–As–Rh 109°) and 4 Pt. Through its 4 As, Pt shares edges with 6 Rh, and corners with 4 Rh and 12 Pt (Pt–As–Pt 109°).", "Another structure of this formula, one built by analogy with a form of NiRhAs, in space group P4/nmm, lies 131 meV per atom above the crystal.", "No lower state came from starting with parallel or opposed spins."]}, "run_times": {"relaxation_and_ground_state": ["The learned potential PET-MAD, first guess at the structure, which DFT may not use (3 atoms): 14 s on 4 vCPUs (AMD EPYC).", "Our DFT code, r²SCAN single point, 8 runs: from 5 s (3 atoms, 6×6×6 k-mesh, spin-polarised) to 17 s (6 atoms, 432 k-points, spin-polarised, light settings) on 4 vCPUs (AMD EPYC), summing to 72 s.", "Our DFT code, r²SCAN relaxation, 2 runs (3 atoms): 7 s (9×9×9 k-mesh, 3 steps) and 12 s (16×16×16 k-mesh, 4 steps) on 4 vCPUs (AMD EPYC).", "Our DFT code, r²SCAN single point with band energies (3 atoms, 1,024 k-points, bands at 145 k-points): 10 s on 4 vCPUs (AMD EPYC).", "Our DFT code, r²SCAN single point with density of states (3 atoms, 14×14×14 k-mesh): 13 s on 4 vCPUs (AMD EPYC).", "Our DFT code, r²SCAN+SOC single point with density of states (3 atoms, 14×14×14 k-mesh): 25 s on 4 vCPUs (AMD EPYC).", "Together these used 10 vCPU-minutes."]}}